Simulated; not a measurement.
{"formula": "SrCaGa", "space_group": "Pnma", "property": "optical response and colour of a metal", "method": {"name": "r²SCAN", "program": "dft", "known_error": "In our tests on 21 metals, its reflectance near 633 nm missed the measured one by 4 percentage points in the median, but by 19 to 28 in copper, TiN and AuAl₂, and in an earlier test by 38 in VN."}, "notes": ["The spectrum is that of independent particles, without local fields or spin–orbit coupling. The free electrons' damping isn't calculated, but taken as 0.1 eV. The transitions between bands are smeared by 0.1 eV, and their lifetimes, which would smooth peaks and dips, are left out.", "A reflectance is a flat surface's at normal incidence, and the colour is that of its mirror reflection in daylight. They and ε are means over polarisations. The film is free-standing and has that mean ε, and the sunlight is AM1.5G. The sphere is far smaller than the wavelength, and a value for a range is a mean over photon energy.", "The lowest plasmon is taken as the first energy at which ε₁ rises through zero with an ε₂ under 2, or under 5 if that zero is sharp. The strongest peak of energy loss can lie far higher. Over 8 eV ε₁ often grazes zero, so the plasmon can be many eV wide, and another zero could have counted. Its energy hasn't been tested against measurement."], "structure": {"cell": {"a": 7.661, "b": 3.808, "c": 13.866}, "sites": [["Sr", "4c", 0.1366, 0.25, 0.1135], ["Ca", "4c", 0.125, 0.25, 0.373], ["Ga", "4c", 0.1201, 0.25, 0.7562]], "relaxed_in": "r²SCAN", "starting_structure": "a calculated one from the Alexandria database"}, "values": {"unscreened_plasma_energy_of_free_electrons_eV": 3.81, "least_unscreened_plasma_energy_over_polarisations_eV": 3.02, "polarisation_of_plasmon_and_onset": "along a", "lowest_plasmon_eV": 10.07, "interband_onset_eV": null, "reflectance_percent": {"450 nm": 44, "550 nm": 62, "633 nm": 66, "650 nm": 67}, "permittivity_at_633_nm": {"ε1": -8.3, "ε2": 8.1}, "interband_ε2": {"0.5 eV": 63, "0.75 eV": 40, "1 eV": 28, "1.25 eV": 18, "1.5 eV": 14, "2 eV": 7.6, "3 eV": 4.5, "5 eV": 3.5}, "plasmonic_quality_−ε1/ε2_at_633_nm": 1.0, "colour_CIELAB": {"L*": 83, "a*": -3, "b*": 16, "C*": 17}, "sunlight_absorbed_by_an_opaque_piece_percent": 35, "daylight_through_a_10_nm_film_percent": 51, "width_of_hyperbolic_range_eV": 0.0, "absorption_of_a_small_sphere_in_water_um2_per_um3": {"400 to 700 nm": 45, "700 to 1350 nm": 6.6}, "mean_interband_ε2_from_800_to_2500_nm": 30}, "ground_state": {"method": "r²SCAN", "program": "dft", "energy_above_hull_meV_per_atom": 63, "magnetic_order": "none"}, "notes_on_the_results": {"notes": ["The free electrons' plasma energy is 3.81 eV (4.2 along a, 4.1 along b and 3.0 along c). The plasmon is given for light polarised along a, where the crystal conducts best. With the transitions between bands, the lowest plasmon lies at 10.07 eV, where that polarisation's ε₁ rises through zero and ε₂, with the free electrons' part, is 0.28.", "For light polarised along a, the ε₂ of the transitions between bands is already over 1 at 0.3 eV, the lowest energy that is looked at, so no onset is given. A clear window, in which it stays under 1 just above the plasmon, is looked for only where the plasmon lies under 5 eV.", "Between 0.5 and 5 eV, a small sphere of it in water absorbs with its most prominent peak at 2.68 eV, where its cross-section for each volume is 67 μm² per μm³ and ε is −3.6 + 3.9i for the polarisation that absorbs most. By 5 eV that cross-section has risen further, to 109. The sphere's plasmon needs ε₁ near −3.5 and a small ε₂.", "The remaining notes are on the crystal's structure and ground state.", "Another structure of this formula, one from Alexandria in space group Pnma too but with its atoms arranged differently, lies 40 meV per atom below the crystal."]}, "run_times": {"this_property": ["r²SCAN single point with independent-particle optics (12 atoms, 144 k-points, 218 bands, k·p interpolation between the k-points): 8.0 min on 4 vCPUs (Intel Xeon)."]}}